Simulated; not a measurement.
{"film": "amorphous In–Ga–Zn oxide (In:Ga:Zn = 4:1:1)", "defect": "one added H", "method": "Plane-wave PAW DFT in VASP 6.6.1, with the potentials In_d, Ga_d_GW, Zn, O and H, at 450 eV, in a periodic amorphous cell of about 72 metal atoms, made self-consistent at the one k-point (¼, ¼, ¼). Each run begins with a rough one in PBEsol, which in a charged cell gives a BRMIX warning, as it starts from neutral atoms. Every run is a single point at a structure that r²SCAN relaxed in our DFT code, in a cell that a learned potential had quenched. A defect's structure is a minimum from a search about one site. It needn't be the lowest there, nor its charge the stable one. The cell has one defect for about 100 O, and a uniform background cancels any charge. Its O are matched to the perfect film's by the least movement, which also names any vacant site, and a distance from the defect is from the nearest of that site and its H. r²SCAN and LAK are meta-GGAs, and HSE06 is a screened hybrid. A shift is a core electron's binding energy, as XPS sees it, less its element's mean in the perfect cell. An initial-state shift has no hole, and is that of the depth of r²SCAN's 1s level, for the metals too. A shift with the hole comes from the cost in total energy of taking an electron from one atom's O 1s, In 3d, Ga 2p or Zn 2p shell and out of the cell, while the valence electrons relax, without spin, and the atoms and the other core electrons are held. That cost less the 1s level's depth is set against its mean over eight O, or two atoms of that metal, drawn at random from the perfect cell, and the difference is added to the initial-state shift. A defect's cell is aligned with the perfect one on the levels of the half of the atoms that lie furthest from the defect. The atoms described are any hydroxyl's O, the nearest metal to any H on metal and, where electrons are trapped, the nearby metal or pair of metals whose spheres gain most s electrons in r²SCAN. Beside an H, those must also match the metals that hold the electrons in our DFT code. If that leaves no O or no metal, the most changed one is added, which is that within 4 Å whose 1s level the defect moves most, up or down. In, Ga and Zn count as bonded to O within 2.65, 2.35 and 2.5 Å, and to H within 2.45, 2.2 and 2.25, and H to O within 1.3.", "film's_making": "The film is modelled by 7 cubic, periodic and stoichiometric cells of 174 atoms, with no surface and no hydrogen of their own. A learned potential cooled each from a melt, at 10 K/ps from 1,900 to 700 K, at no pressure. 1 more of this film's cells was dropped for beginning to crystallise. r²SCAN relaxed the cells to zero pressure, though a cube keeps a shear stress of about 1 GPa, and aged them: it put a vacancy (neutral, and +2) or a proton at each O, or a hydride beside each metal atom, relaxed, undid that and relaxed again, and kept any form that was over 0.04 eV lower with no O–O or metal–metal bond. A wider search can still find lower ones. A sputtered or ALD film isn't made so, and its structure may differ.", "known_errors": "An initial-state shift can have the wrong sign beside a defect: in our first 450 or so defects, r²SCAN's hole added 0.4 to 1.0 eV at a hydroxyl, and took 0.3 to 1.0 eV from a metal with trapped electrons, 0.2 ± 0.1 from a hydride's metal and 0.1 ± 0.2 from an O beside a vacancy. Beside a charged defect that was alone, with no free carriers, the shifts would be roughly 0.2 eV higher for each positive charge and lower for each negative one, which can be 100% of them, and that isn't added. The few drawn atoms leave the zero of the shifts with a hole unsure by about 0.04 eV, or 8% of a shift of 0.5 eV. In five defects' cells, a cutoff of 600 eV or four k-points moved r²SCAN's shifts by at most 0.01 eV, or 2% of their mean size. Between gases, such shifts were within about 5% of those of PySCF with all electrons, though each metal had only two or three gases. No larger cell was tried, and no second code has repeated a film.", "lab_check": "Against hydroxyls' measured O 1s shifts in eight crystalline hydroxides and oxyhydroxides, r²SCAN's were 14% (0.16 eV) off on average, mostly too small, which passes our bar of 25%. LAK's and HSE06's were 12% off. In amorphous InGaZnO₄, ZnGa₂O₄ and ZnAl₂O₄, seven separations of O 1s from a metal's line, less the same in that metal's own oxide, were 92% (0.23 eV) off in r²SCAN, which misses that bar, though the sources themselves scatter by 0.1 to 0.3 eV. The shifts of metal–metal bonds in GaSe and InSe had the right sign and were 33% too small, but are too few for a test. No shift at a vacancy or a hydride was checked.", "series": "XPS shifts: added H atoms in amorphous In–Ga–Zn oxide (In:Ga:Zn = 4:1:1)", "cell": {"name": "cell 7, site 106", "atoms_with_no_defect": "In48 Ga12 Zn12 O102", "side_Å": 13.24, "film's_density_g/cm³": 6.37}, "charge": "−1", "hydrogen_is": "a hydroxyl", "atoms_within_4_Å_of_the_defect_or_described_below,_by_their_numbers_in_this_cell,_xyz_in_Å": "H 174: 0.00 0.00 0.00; O 106: 0.19 -0.67 0.72; O 157: -0.31 1.40 -1.06; In 16: -1.62 -0.29 2.01; In 19: 1.47 0.86 2.00; In 18: 0.22 -2.60 -0.64; O 96: -1.27 -1.63 -1.86; Ga 51: 0.15 3.04 -0.30; O 134: -2.51 1.50 1.00; In 5: -0.85 0.09 -2.99; O 116: -0.51 1.26 2.87; O 72: -2.99 -1.24 0.71; O 98: 1.94 -2.12 -1.79; In 31: -2.49 2.09 -0.98; O 107: -3.13 0.42 -1.98; O 170: 1.22 0.62 -3.53; In 4: 3.20 2.04 0.13; In 46: 2.82 -0.45 -2.53; O 145: -0.21 3.56 1.45; Ga 57: -1.73 2.67 2.18; O 93: 3.08 -0.64 2.40", "about_this_form": ["Its H is bonded as at charge +1, and metals nearby trap the two further electrons. Except in Ga-rich films with no In, such forms nearly always lie over their site's form at +1 in HSE06, even with the Fermi level at the conduction edge.", "The film doesn't go back once this defect is undone, so its changes include a lasting rearrangement."], "atoms": [{"line": "O 1s of atom 106", "is": "a hydroxyl's O", "neighbours_(and_how_many_O_each_metal_has)": "In at 2.25 Å (6 O), In at 2.36 Å (6 O), In at 2.37 Å (4 O); H at 0.999 Å", "from_the_defect_Å": 1.0, "in_the_perfect_film": "In at 2.08 Å (5 O), In at 2.12 Å (6 O), In at 2.13 Å (6 O)", "moved_from_there_Å": 0.45, "initial-state_shift_in_r²SCAN_eV": 0.96, "of_which_the_change_from_the_perfect_film_eV": 1.48, "shift_with_the_hole_eV": {"r²SCAN": 1.39, "LAK": 1.53, "HSE06": 1.41}}, {"line": "In 3d of atom 19", "is": "a metal with a share of the trapped electrons", "neighbours": "O at 2.17, 2.20, 2.23 and 2.37 Å; nearest metal In at 2.81 Å", "from_the_defect_Å": 2.63, "in_the_perfect_film": "O at 2.08, 2.09, 2.13, 2.16 and 2.22 Å; nearest metal In at 3.01 Å", "moved_from_there_Å": 0.64, "s_electrons_gained_in_r²SCAN": 0.12, "initial-state_shift_in_r²SCAN_eV": 0.88, "of_which_the_change_from_the_perfect_film_eV": 0.98, "shift_with_the_hole_eV": {"r²SCAN": 0.43, "LAK": 0.41, "HSE06": 0.43}}, {"line": "In 3d of atom 4", "is": "a metal with a share of the trapped electrons", "neighbours": "O at 2.05, 2.12 and 2.18 Å; nearest metal In at 2.81 Å", "from_the_defect_Å": 3.8, "in_the_perfect_film": "O at 2.01, 2.02, 2.05 and 2.10 Å; nearest metal Ga at 3.06 Å", "moved_from_there_Å": 0.35, "s_electrons_gained_in_r²SCAN": 0.1, "initial-state_shift_in_r²SCAN_eV": 0.5, "of_which_the_change_from_the_perfect_film_eV": 0.3, "shift_with_the_hole_eV": {"r²SCAN": 0.06, "LAK": 0.0, "HSE06": 0.06}}], "other_atoms_within_4_Å": {"columns": "the atom (and its neighbours), its distance from the defect in Å, its initial-state shift in r²SCAN, and the change in that from the perfect film, in eV", "rows": ["O 157 (In2Ga) 1.79 -0.07 -0.42", "In 16 (6 O) 2.59 -0.17 0.39", "In 18 (6 O) 2.68 -0.01 0.17", "O 96 (In3) 2.78 -0.32 -0.06", "Ga 51 (4 O) 3.06 0.20 0.07", "O 134 (In2Ga) 3.09 -0.42 0.02", "In 5 (6 O, was 4 O) 3.11 0.14 -0.11", "O 116 (In2GaZn) 3.18 0.12 0.20", "O 72 (In4) 3.32 -0.20 0.18", "O 98 (In3) 3.39 -0.43 0.12", "In 31 (5 O, was 4 O) 3.39 -0.20 -0.01", "O 107 (In4, was In3) 3.73 -0.26 0.17", "O 170 (In4) 3.79 0.32 -0.14", "In 46 (5 O) 3.81 0.15 0.02", "O 145 (InGa2, was InGa3) 3.85 0.35 -0.45", "Ga 57 (5 O) 3.86 -0.06 -0.05", "O 93 (In3Ga) 3.95 0.25 0.00"]}, "initial-state_shifts_in_r²SCAN_of_the_cell's_101_O_other_than_a_hydroxyl's": {"mean_change_from_the_perfect_film_of_the_10_within_4_Å_eV": -0.04, "greatest_eV": {"here": 0.8, "at_the_same_sites_in_the_perfect_film": 0.93}, "number_over_+0.8_eV": {"here": 1, "at_the_same_sites_in_the_perfect_film": 1}}, "rough_addition_to_the_shifts_beside_the_defect_if_it_were_alone,_with_no_background_or_free_carriers,_as_a_point_charge_in_the_film's_calculated_static_permittivity_eV": -0.18, "mean_seconds_for_one_hole_on_16_vCPUs,_with_the_last_two_starting_from_r²SCAN's_orbitals": {"the start in PBEsol": 257, "r²SCAN": 370, "LAK": 446, "HSE06": 2737}, "run_times": ["r²SCAN ground state, with core levels and field gradients, in VASP, 2 runs (174 to 175 atoms): 529 to 752 s each on 16 vCPUs (AMD EPYC, Intel Xeon).", "single points with a core hole in r²SCAN, then LAK, then HSE06, in VASP, 3 runs (175 atoms): 2,523 to 4,987 s each on 16 vCPUs (AMD EPYC, Intel Xeon).", "LAK ground state, with core levels and field gradients, in VASP (175 atoms): 776 s on 16 vCPUs (Intel Xeon).", "HSE06 ground state, with core levels and field gradients, in VASP (175 atoms): 2,777 s on 16 vCPUs (AMD EPYC)."]}